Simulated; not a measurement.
{"formula": "Ti4Ni3Zn2", "space_group": "C2/m", "property": "magnetic ground state among collinear orders", "method": {"name": "r²SCAN", "program": "dft", "known_error": "On metals of V to Ni other than oxides and halides in our tests, it told rightly whether a magnet has a net moment or is an antiferromagnet in 82 of 96, made strong magnets' net moments 14% too large on average, and gave moments to 13 of 22 that have no magnetic order. Its competing phases and elements may have used any of our builds. Put on one zero, their energies agreed within 0.13 meV per atom in nine of ten, but about one magnetic run in fifty ended in another state."}, "notes": ["The moments are spins alone, and a site's is that within a sphere whose radius is about 0.4 of its atom's shortest bond.", "A label such as Ti1 counts that element's sites, in the structure's order.", "The polarisation is averaged over about 0.1 eV.", "Moments that are too large can reverse the polarisation's sign, as they do in iron.", "In our tests r²SCAN made most magnetic metals' net moments too large, a few by over half. A weak moment can be several times too large, and even a large one may not be real."], "caution": "Some of these results are doubtful; see the notes after them.", "structure": {"cell": {"a": 8.639, "b": 3.996, "c": 7.76, "beta": 113.16}, "sites": [["Ti", "4i", 0.0349, 0, 0.3445], ["Ti", "4i", 0.3393, 0, 0.1165], ["Ni", "2a", 0, 0, 0], ["Ni", "4i", 0.3459, 0, 0.456], ["Zn", "4i", 0.3082, 0, 0.7584]], "relaxed_in": "r²SCAN", "starting_structure": "a calculated one from the Alexandria database"}, "values": {"magnetic_order": "ferromagnetic", "kind_of_order_is_decided_in_this_method": true, "net_moment_μB_per_formula_unit": 2.81, "magnetisation_T": 0.27, "site_moments_μB": {"Ti1": 0.34, "Ti2": 0.61, "Ni1": 0.42, "Ni2": -0.08}, "spin_polarisation_at_fermi_level_percent": 2, "list_of_orders": [{"order": "parallel spins", "energy_meV_per_magnetic_atom": 0}, {"order": "spins opposed in none of the Ti2–Ti2 pairs at 2.73 Å and all at 5.49 Å (0.6 μB on only half of the Ti)", "energy_meV_per_magnetic_atom": 10.3}, {"order": "spins opposed in none of the Ni1–Ti1 pairs at 2.57 Å, half of the Ti2–Ti2 pairs at 2.73 Å, none of the Ti1–Ti2 pairs at 3.70 Å and none of the Ti2–Ti2 pairs at 5.49 Å (0.3 μB on Ni)", "energy_meV_per_magnetic_atom": 16.7}, {"order": "spins opposed in all of the Ni1–Ti1 pairs at 2.57 Å, half of the Ti2–Ti2 pairs at 2.73 Å, all of the Ti1–Ti2 pairs at 3.70 Å and all of the Ti2–Ti2 pairs at 5.49 Å (0.2 μB on Ni)", "energy_meV_per_magnetic_atom": 21}]}, "ground_state": {"method": "r²SCAN", "program": "dft", "energy_above_hull_meV_per_atom": 87}, "notes_on_the_results": {"notes": ["By their coarse meshes of k-points, the list's energies can be several meV off.", "This is the lowest state found from 25 collinear starts. The list's distances and energies, per magnetic atom, are from rougher runs with fewer k-points, on the structure relaxed from parallel spins. With the two compared states relaxed and with the full k-points, the best other state lies 9.1 meV per magnetic atom higher. The list leaves out further states, from +18.7 up. The atoms that count as magnetic here are all of the Ti and 1/3 of the Ni."]}}